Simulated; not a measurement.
{"formula": "CrNbF6", "space_group": "P-1", "property": "infrared spectrum", "method": {"name": "r²SCAN+U (U = 1 eV on Cr), from the harmonic vibrations at Γ and the Born charges, with those charges from Berry phases, and with the electronic permittivity in HSE06", "program": "dft", "known_error": "In our tests of r²SCAN on 200 measured infrared and Raman lines of 41 crystals, half of the frequencies were within 1.6% and nine in ten within 7%, soft ones worst, but no intensity was compared with a measurement; none of those tests was on a magnet."}, "notes": ["In our tests HSE06's electronic permittivity was 5% below the measured one in MnO, and 7 to 25% below PBEsol+U's in four oxides.", "By symmetry, the optical modes are 9Ag, seen in Raman spectra alone; and 12Au, seen in infrared spectra alone.", "Only a few kinds of bond are examined in naming a mode's motion, so it may also stretch others.", "The lines are at their harmonic, transverse frequencies. Stability away from Γ wasn't calculated. Intensities are areas, averaged over directions and for a mole of the formula as it's written. A relative one has the largest as 100, and is null where symmetry forbids the line. Only the main shares of the kinetic energy are given.", "The remaining notes are on the crystal's structure and ground state.", "r²SCAN+U can choose the wrong magnetic order, or give one to a crystal that really has none."], "caution": "Some of these results are doubtful; see the notes after them.", "values": {"infrared_active_lines": 12, "strongest_line_cm-1": 502, "its_intensity_km_per_mol": 835, "total_intensity_km_per_mol": 2978, "highest_polar_longitudinal_frequency_cm-1": 684, "lines": [{"frequency_cm-1": 95, "symmetry": "Ag", "relative_intensity": null, "raman_active": true, "kinetic_energy": "F 100%"}, {"frequency_cm-1": 97, "symmetry": "Au", "relative_intensity": 8, "raman_active": false, "kinetic_energy": "F 88%"}, {"frequency_cm-1": 111, "symmetry": "Ag", "relative_intensity": null, "raman_active": true, "kinetic_energy": "F 100%"}, {"frequency_cm-1": 151, "symmetry": "Au", "relative_intensity": 4, "raman_active": false, "kinetic_energy": "F 71%, Cr 16%"}, {"frequency_cm-1": 164, "symmetry": "Au", "relative_intensity": 2, "raman_active": false, "kinetic_energy": "F 88%"}, {"frequency_cm-1": 172, "symmetry": "Au", "relative_intensity": 19, "raman_active": false, "kinetic_energy": "Cr 67%, F 29%", "motion": "stretches Cr–F"}, {"frequency_cm-1": 178, "symmetry": "Ag", "relative_intensity": null, "raman_active": true, "kinetic_energy": "F 100%"}, {"frequency_cm-1": 201, "symmetry": "Au", "relative_intensity": 3, "raman_active": false, "kinetic_energy": "F 70%, Nb 22%"}, {"frequency_cm-1": 216, "symmetry": "Ag", "relative_intensity": null, "raman_active": true, "kinetic_energy": "F 100%"}, {"frequency_cm-1": 222, "symmetry": "Au", "relative_intensity": 5, "raman_active": false, "kinetic_energy": "F 65%, Nb 22%"}, {"frequency_cm-1": 223, "symmetry": "Au", "relative_intensity": 10, "raman_active": false, "kinetic_energy": "F 62%, Nb 21%, Cr 18%"}, {"frequency_cm-1": 235, "symmetry": "Ag", "relative_intensity": null, "raman_active": true, "kinetic_energy": "F 100%"}, {"frequency_cm-1": 258, "symmetry": "Ag", "relative_intensity": null, "raman_active": true, "kinetic_energy": "F 100%"}, {"frequency_cm-1": 367, "symmetry": "Au", "relative_intensity": 10, "raman_active": false, "kinetic_energy": "Cr 44%, F 31%, Nb 25%"}, {"frequency_cm-1": 378, "symmetry": "Au", "relative_intensity": 4, "raman_active": false, "kinetic_energy": "Cr 42%, F 33%, Nb 24%"}, {"frequency_cm-1": 479, "symmetry": "Ag", "relative_intensity": null, "raman_active": true, "kinetic_energy": "F 100%", "motion": "stretches Nb–F and Cr–F"}, {"frequency_cm-1": 499, "symmetry": "Au", "relative_intensity": 97, "raman_active": false, "kinetic_energy": "F 81%", "motion": "stretches Nb–F and Cr–F"}, {"frequency_cm-1": 502, "symmetry": "Au", "relative_intensity": 100, "raman_active": false, "kinetic_energy": "F 81%", "motion": "stretches Nb–F and Cr–F"}, {"frequency_cm-1": 509, "symmetry": "Ag", "relative_intensity": null, "raman_active": true, "kinetic_energy": "F 100%", "motion": "stretches Nb–F and Cr–F"}, {"frequency_cm-1": 558, "symmetry": "Au", "relative_intensity": 95, "raman_active": false, "kinetic_energy": "F 71%, Nb 29%", "motion": "stretches Nb–F"}, {"frequency_cm-1": 601, "symmetry": "Ag", "relative_intensity": null, "raman_active": true, "kinetic_energy": "F 100%", "motion": "stretches Nb–F and Cr–F"}]}, "structure": {"cell": {"a": 5.174, "b": 5.203, "c": 5.565, "alpha": 63.89, "beta": 89.95, "gamma": 62.65}, "sites": [["Cr", "1a", 0, 0, 0], ["Nb", "1f", 0.5, 0, 0.5], ["F", "2i", 0.1294, 0.1121, 0.2578], ["F", "2i", 0.2542, 0.1207, 0.7571], ["F", "2i", 0.4065, 0.4499, 0.2747]], "relaxed_in": "r²SCAN+U (U = 1 eV on Cr)", "starting_structure": "a calculated one from the Alexandria database"}, "ground_state": {"method": "r²SCAN+U", "program": "dft", "energy_above_hull_meV_per_atom": 30, "magnetic_order": "antiferromagnetic", "kind_of_order_is_decided_in_this_method": false}, "notes_on_the_results": {"notes": ["The second strongest line, at 499 cm⁻¹, is 97% as strong as the strongest, so a small error could make them change places.", "The Born charges, as means over directions and each element's atoms, are 2.37 for Cr, 4.72 for Nb and −1.18 for F. A line's dipole needn't follow from the mean Born charges, since their principal values run from 1.82 to 2.73 for Cr and from −2.39 to −0.49 for F.", "The remaining notes are on the crystal's structure and ground state.", "The magnetic order is undecided, since the lowest states are too close to rank with confidence.", "The gap depends on the order: in r²SCAN+U and on the same k-points, another state, with a net moment of 5.0 μB per formula unit, has a gap that is 0.15 eV narrower.", "The crystal has moments on Nb, which has no U, and in our tests on such compounds the gap in r²SCAN+U was typically a third of HSE06's."]}, "run_times": {"this_property": ["r²SCAN+U finite-difference Γ-point phonons with their ground state (16 atoms, 96 k-points, spin-polarised): 7.5 min on 16 vCPUs (Intel Xeon).", "r²SCAN+U single point with Berry-phase polarisation, 25 runs (16 atoms, 245 k-points, spin-polarised): 19 s to 2.2 min each on 16 vCPUs, summing to 35 min.", "HSE06 single point (16 atoms, 36 k-points, spin-polarised): 4.6 min on 16 vCPUs (Intel Xeon).", "HSE06 DFPT permittivity and Born charges with their ground state (16 atoms, 36 k-points, further k-points of its own for the field's response, spin-polarised): 6.2 min on 32 vCPUs (Intel Xeon).", "Together these used 16 vCPU-hours."]}}